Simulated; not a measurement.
{"formula": "SbTeI", "space_group": "C2/m", "property": "orbital make-up of the electronic states", "method": {"name": "r²SCAN+rVV10, with Löwdin's projections of the states", "program": "our DFT code", "known_error": "In our tests on 61 crystals, our DFT code and VASP agreed within 0.05 eV on a centre and 1 point on a share nine times in ten, but another choice of orbitals often changes a share by 10 to 60% of itself, and typically moves a centre by 0.1 eV, or by 0.3 for an early metal's d and 0.7 for a metal's p."}, "notes": ["Our DFT code projects the states on free atoms' orbitals, made orthogonal by Löwdin's method, and our own script averages over energy, so counts and shares are approximate.", "A shell's centre is the mean energy of the middle 80% of its filled states, over all its element's atoms, and its marks are the means around their 10% and 90% points. Its count includes its share of the bonds, so a formally empty shell has one too.", "Energies are from the valence-band top, and states are counted down to −17 eV. A shell may have gaps between its marks, so its centre is a mean and needn't be a level. Weight in a distant band can pull a mark far out, and the centre too.", "The shares of the highest filled and the lowest empty state are means over any states that are degenerate with them. Those within 0.3 eV can differ, since a flatter band nearby can outweigh that state.", "The rest of the states lies in shells that aren't named, such as most elements' outer s, or in no orbital, as between the atoms.", "These states are calculated without spin–orbit coupling, which would split I 5p, Sb 5p and Te 5p.", "The remaining notes are on the crystal's structure and ground state.", "With spin–orbit coupling a gap in r²SCAN+rVV10 is usually too narrow, so it needn't be nearer the real one than the gap without."], "caution": "The crystal's structure or ground state is in some doubt; see the notes after the results.", "values": {"filled_shells": {"Sb 5s": {"electrons_per_atom": 1.9, "centre_eV": -8.54, "lower_mark_eV": -12.3, "upper_mark_eV": -2.2}, "Sb 5p": {"electrons_per_atom": 2.7, "centre_eV": null, "lower_mark_eV": null, "upper_mark_eV": -1.3}, "Te 5s": {"electrons_per_atom": 1.9, "centre_eV": -10.79, "lower_mark_eV": -12.6, "upper_mark_eV": -6.3}, "Te 5p": {"electrons_per_atom": 4.1, "centre_eV": -2.4, "lower_mark_eV": null, "upper_mark_eV": -0.7}, "I 5p": {"electrons_per_atom": 5.3, "centre_eV": -1.92, "lower_mark_eV": -3.9, "upper_mark_eV": -0.7}}, "shares_within_0.3_eV_of_the_valence_band_top_percent": {"Te 5p": 51, "I 5p": 26, "Sb 5p": 12, "Sb 5s": 10, "the rest": 2}, "shares_within_0.3_eV_of_the_conduction_band_bottom_percent": {"Sb 5p": 48, "Te 5p": 29, "I 5p": 11, "Sb 5s": 4, "Te 5s": 1, "the rest": 7}, "shares_of_the_highest_filled_state_percent": {"Te 5p": 61, "Sb 5p": 15, "Sb 5s": 11, "I 5p": 11, "the rest": 1}, "shares_of_the_lowest_empty_state_percent": {"Sb 5p": 48, "Te 5p": 30, "I 5p": 9, "Sb 5s": 4, "Te 5s": 1, "the rest": 8}}, "structure": {"cell": {"a": 13.865, "b": 4.251, "c": 9.355, "beta": 129.02}, "sites": [["Sb", "4i", 0.1322, 0, 0.2554], ["Te", "4i", 0.1761, 0, 0.5955], ["I", "4i", 0.4193, 0, 0.1359]], "relaxed_in": "r²SCAN+rVV10", "starting_structure": "a measured one from the Crystallography Open Database"}, "ground_state": {"method": "r²SCAN+rVV10", "program": "our DFT code", "energy_above_hull_meV_per_atom": 0, "magnetic_order": "none"}, "notes_on_the_results": {"notes": ["Part of Sb 5p lies far down, among the s bands, which pull its lower mark down to −9.0 eV, and can pull its centre too, which comes out at −3.46 eV, so neither is given as a value.", "Part of Te 5p lies far down, among the s bands, which pull its lower mark down to −5.8 eV, so that isn't given as a value.", "The remaining notes are on the crystal's structure and ground state.", "At its size, the gap in r²SCAN+rVV10 is typically 20 to 40% too narrow, by our tests, and can be under half the real one."]}, "run_times": {"this_property": ["Our DFT code, r²SCAN+rVV10 single point with density of states (6 atoms, 8×8×8 k-mesh, 14×14×14 k-mesh for the density of states): 51 s on 16 vCPUs (AMD EPYC)."]}}